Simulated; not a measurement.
{"material": "amorphous Ta₈₂Zr₁₈ oxide", "nominal_atomic_percent": {"O": 70.67, "Ta": 24.05, "Zr": 5.28}, "how_its_cells_were_made": "The learned potential PET-MAD-S 1.6 cooled 6 melts of about 100 atoms (starting temperature 4200 to 4500 K) at 92 to 99 K/ps, with its pressure corrected to DFT's, to 45% of their starting temperature, and then to 300 K in a few ps. VASP, in r²SCAN+rVV10 without spin, then relaxed each glass's atoms and volume at 0 K. Springs kept the hot anions from pairing. So fast a quench leaves more disorder than a real glass has, and the composition may really crystallise or unmix.", "cell": "Number 2 of 6. One cell's values scatter about the glass's.", "atoms_in_the_cell": {"O": 70, "Ta": 24, "Zr": 5}, "structure": {"method": "A learned potential's quench, last relaxed in r²SCAN+rVV10 by our DFT code.", "cubic_cell_side_angstrom": 11.097, "positions_angstrom": {"O": [[8.27, 1.95, 0.14], [2.99, 8.61, 1.71], [6.97, 4.35, 2.14], [5.8, 5.21, 7.06], [7.16, 0.27, 1.73], [6.73, 7.03, 2.53], [8.72, 1.26, 7.79], [5.32, 5.11, 4.18], [10.44, 9.82, 7.07], [2.82, 5.42, 5.73], [0.4, 4.2, 4.62], [1.25, 8.38, 7.81], [3.02, 2.94, 10.29], [0.21, 7.09, 5.88], [7.09, 6.93, 5.24], [5.58, 2.02, 3.15], [3.56, 8.89, 10.07], [6.97, 6.26, 0.13], [6.55, 8.32, 9.28], [5.6, 9.12, 0.72], [5.33, 10.4, 8.15], [4.74, 0.5, 5.46], [3.2, 3.65, 3.98], [0.66, 2.11, 0.51], [0.92, 4.62, 10.65], [0.27, 1.98, 3.13], [1.46, 10.54, 1.09], [3.02, 9.11, 5.62], [1.38, 3.58, 7.4], [0.79, 9.8, 9.95], [4.4, 7.64, 3.57], [3.05, 2.1, 1.91], [3.03, 11.1, 7.64], [2.27, 11.07, 3.58], [9.72, 0.37, 10.02], [8.52, 2.33, 2.9], [1.48, 0.99, 9.41], [10.51, 11.01, 4.53], [5.07, 4.96, 9.87], [10.59, 5.95, 8.07], [8.51, 8.08, 6.85], [10.34, 4.16, 1.87], [4.26, 0.4, 10.28], [5.82, 2.98, 0.43], [10.15, 11.05, 1.44], [7.36, 3.35, 8.93], [9.61, 6.16, 11.05], [9.65, 2.36, 5.31], [6.95, 10.91, 10.17], [7.13, 9.42, 3.47], [0.35, 0.98, 7.02], [8.37, 8.96, 0.26], [6.08, 9.06, 6.05], [2.44, 1.9, 5.46], [9.47, 8.39, 4.32], [8.71, 4.81, 4.16], [0.82, 9.18, 3.36], [9.73, 8.12, 9.25], [4.43, 7.64, 7.42], [2.18, 5.87, 8.46], [4.54, 2.58, 8.06], [4.51, 10.09, 3.28], [1.86, 4.86, 1.9], [10.68, 6.59, 2.6], [1.1, 7.26, 0.28], [7.73, 6.27, 8.65], [4.34, 5.46, 1.58], [2.04, 7.16, 3.91], [8.21, 10.74, 5.71], [10.27, 3.31, 9.18]], "Ta": [[10.33, 7.92, 7.51], [0.33, 0.37, 10.93], [3.38, 1.43, 9.11], [9.77, 0.76, 6.23], [5.81, 4.89, 0.65], [2.06, 8.82, 0.1], [0.68, 4.74, 8.73], [6.91, 2.22, 1.89], [8.32, 10.83, 0.38], [8.21, 7.28, 10.18], [7.0, 5.69, 3.8], [2.12, 3.25, 0.85], [7.87, 9.04, 5.17], [9.9, 3.41, 3.63], [5.68, 8.72, 2.54], [2.86, 9.06, 3.6], [11.08, 5.66, 0.97], [4.52, 10.13, 6.47], [1.91, 3.68, 5.54], [8.83, 2.22, 9.39], [0.37, 0.16, 3.02], [5.44, 9.73, 9.94], [0.05, 7.59, 4.06], [5.7, 4.03, 8.44]], "Zr": [[3.7, 1.56, 3.86], [2.62, 7.09, 6.94], [3.43, 5.61, 3.44], [1.11, 10.48, 7.96], [6.46, 7.17, 7.3]]}}, "density": {"method": "The volume that VASP's r²SCAN+rVV10 gave after the learned potential's quench.", "known_error": "It was 4% from the measured density (root mean square) in 45 oxide glasses and dense films.", "g_per_cm3": 7.19}, "thermal_conductivity": {"method": "Calculated by the harmonic theory of Allen and Feldman, in r²SCAN+rVV10 without spin, by our plane-wave PAW DFT code. That relaxed the cell's atoms again at its volume, to 0.003 eV/Å, and found its force constants by perturbation theory, at 500 eV and Γ. They were interpolated to 4×4×4 wavevectors, with the long-ranged forces of the Born charges. A mode's diffusivity sums its couplings to the others by the heat flux, and we gave that sum's delta function a Gaussian's standard deviation of 1.1 meV, which is four spacings of the lower half of the modes. The modes have Bose–Einstein statistics, and the structure is frozen at every temperature. Anharmonicity, the long free paths of sound waves, any electrons' heat and a film's interfaces are left out.", "known_error": "It usually reads low, and it failed its check on films. For about 55 bulk oxide glasses at room temperature, it gave a median 0.8 of the measured value, and 0.65 to 1.1 for eight in ten. About a quarter of those were measured as diffusivities, which we multiplied by our own heat capacities. For 19 oxide and nitride films the median was 0.8 too, but that range was 0.5 to 1.6, and it predicted the changes between one laboratory's films no better than assuming none. In–Zn and In–Ga–Zn oxides read 0.45 to 0.75, and no oxide of Hf or Zr could be checked. Other temperatures are nearly unchecked, and the cold values can be much lower still, as Si₃N₄'s was at 100 K.", "at_300_k_w_per_m_k": 0.714, "along_x_y_and_z_at_300_k_w_per_m_k": [0.759, 0.681, 0.702], "by_temperature_w_per_m_k": {"100 K": 0.379, "150 K": 0.508, "200 K": 0.599, "250 K": 0.665, "300 K": 0.714, "400 K": 0.778, "500 K": 0.815, "600 K": 0.839}}, "dielectric_response": {"method": "Perturbation theory in r²SCAN+rVV10 by our DFT code, on a shifted 2×2×2 mesh, with the ions' part from the harmonic modes at Γ. One soft mode can dominate that part in a cell.", "known_error": "These weren't themselves checked against measurements. In 356 oxide cells both constants were a median 2% above those of a method in VASP, whose static constant erred by about 25% against measured oxides. That one was 1.6 to 1.8 times too high for five of nine films with much La or Zr, and only 0.4 to 0.6 of the four highest measured constants, those of Nb₂O₅, SrTa₂O₆, LaLuO₃ and a bismuth borate.", "electronic_dielectric_constant": 4.33, "static_dielectric_constant": 19.8, "mean_born_charges_e": {"O": -2.52, "Ta": 6.2, "Zr": 5.52}}, "run_times": ["r²SCAN+rVV10 relaxation, perturbation theory with a field and Allen–Feldman sums in our DFT code (99 atoms): 710 s on 16 vCPUs (AMD EPYC)."]}